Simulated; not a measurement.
{"formula": "NpMgPd6", "space_group": "P4/mmm", "property": "magnetic ground state among collinear orders", "method": {"name": "r²SCAN", "program": "dft", "known_error": "On compounds of Ce, Yb and the actinides in our tests, it told rightly whether a magnet has a net moment or is an antiferromagnet in 29 of 41, and gave moments to 30 of 43 that have no magnetic order."}, "notes": ["The moments are spins alone, and a site's is that within a sphere whose radius is about 0.4 of its atom's shortest bond.", "The values with spin–orbit coupling rest on a further run, with no atom moved and the spins started along c. All the others leave it out. A small change in an actinide's spin doesn't show that the coupling matters little.", "A partly filled 5f shell has several states in r²SCAN, and a calculation can end in one that is up to 0.1 eV per atom above the lowest, with another gap and another ranking of the magnetic orders. In our tests, r²SCAN's volumes for metals with moments on uranium, plutonium or americium ran from 6% too small to 15% too large.", "The moments on neptunium are the spins alone, without the orbital moment, which opposes the spin and is usually as large or larger. The real moments on neptunium, and their order, may be quite different, and in many such metals they vanish.", "DFT can miss strong correlation in the 5f bands of neptunium, so the real states at the Fermi level may be quite different.", "r²SCAN can give a metal moments that are too large, or that the real one lacks, and can choose the wrong order."], "caution": "Some of these results are doubtful; see the notes after them.", "values": {"magnetic_order": "antiferromagnetic", "kind_of_order_is_decided_in_this_method": false, "net_moment_μB_per_formula_unit": 0.0, "site_moments_μB": {"Np": [2.96, -2.96]}, "with_spin_orbit": {"sizes_of_spin_moments_μB": {"Np": 2.77}}, "without_it_on_the_same_k_points": {"sizes_of_spin_moments_μB": {"Np": 2.95}}, "list_of_orders_from_another_structure_or_filling": [{"order": "the ground state's order (spins opposed in half of the Np–Np pairs at 4.07 Å and all at 7.91 Å)", "energy_meV_per_magnetic_atom": -216}, {"order": "spins opposed in half of the Np–Np pairs at 4.07 Å and none at 7.91 Å", "energy_meV_per_magnetic_atom": -214}, {"order": "spins opposed in all of the Np–Np pairs at 4.07 Å and all at 7.91 Å", "energy_meV_per_magnetic_atom": -84}, {"order": "spins opposed in all of the Np–Np pairs at 4.07 Å and none at 7.91 Å", "energy_meV_per_magnetic_atom": -74}, {"order": "parallel spins", "energy_meV_per_magnetic_atom": 0}]}, "structure": {"cell": {"a": 4.073, "c": 7.896}, "sites": [["Np", "1a", 0, 0, 0], ["Mg", "1b", 0, 0, 0.5], ["Pd", "1c", 0.5, 0.5, 0], ["Pd", "1d", 0.5, 0.5, 0.5], ["Pd", "4i", 0, 0.5, 0.2566]], "relaxed_in": "r²SCAN", "starting_structure": "a calculated one from the Alexandria database"}, "ground_state": {"method": "r²SCAN", "program": "dft", "energy_above_hull_meV_per_atom": 0}, "notes_on_the_results": {"notes": ["By their coarse meshes of k-points, the list's energies can be several meV off.", "The runs in the list of orders had another structure, spin state or filling of the orbitals than the ground state, so their energies don't measure the coupling of its spins.", "Spins are opposed in half of the Np–Np pairs at 4.07 Å and in all at 5.76 Å. The spins form alternating (101) layers, 3.6 Å apart.", "This is the lowest state found from seven collinear starts. The list's distances and energies, per Np, are from rougher runs with fewer k-points, on the structure relaxed from parallel spins. With the two compared states relaxed and with the full k-points, this state lies 258 meV per Np below parallel spins. The list leaves out further states, from −71 up.", "Its orders lie further apart than couplings of spins could put them, mostly by their fillings of the 5f orbitals, so the order is in doubt."]}}